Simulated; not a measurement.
{"formula": "CdSe", "space_group": "P6_3mc", "property": "vacancy", "of": {"defect": "Se vacancy", "charge": 0}, "method": {"name": "r²SCAN+rVV10 supercell, relaxed in a fixed cell", "program": "dft", "known_error": "In 25 pure metals the vacancy's energy was 0.3 eV from the measured one on average and up to 1.1 eV off, and five vacancies other than O's in compounds with a gap were 0.2 to 1.1 eV too low; no alloy or metallic compound was checked, and of magnetic compounds only two oxides, whose O vacancies were 0.3 and 0.9 eV too high."}, "notes": ["It is in a supercell of 72 atoms that repeats every 13.0 Å.", "In the compound the chemical potential of Se is at most its element's, and wherever it is lower, the vacancy costs less by as much.", "Only the neutral defect was calculated, though in a crystal with a gap a charged one may cost less."], "caution": "The crystal's structure or ground state is in some doubt; see the notes after the results.", "structure": {"cell": {"a": 4.317, "c": 7.041}, "sites": [["Cd", "2b", "1/3", "2/3", 0], ["Se", "2b", "1/3", "2/3", 0.3759]], "relaxed_in": "r²SCAN+rVV10", "starting_structure": "a measured one from the Crystallography Open Database"}, "values": {"formation_energy_with_its_atom_put_in_its_element_eV": 2.98, "the_same_with_no_atom_moved_eV": 3.75, "element_as": "trigonal Se (space group P3_121)", "change_of_net_moment_muB": 0.0}, "ground_state": {"method": "r²SCAN+rVV10", "program": "dft", "energy_above_hull_meV_per_atom": 0, "magnetic_order": "none"}, "notes_on_the_results": {"notes": ["Relaxing moves the nearest atoms: 4 Cd by between 0.71 Å inwards and 0.60 Å outwards. The distances that shorten by 0.4 Å or more, to under 3.6 Å, are 3 Cd–Cd from 4.31 to 3.10 Å.", "The crystal's gap in r²SCAN+rVV10 is 1.09 eV, and the vacancy leaves no level deep in it, and no free electrons or holes. Its filled levels lie in the valence band or near it, so any electrons that it frees have gone there.", "A learned potential (PET-OMat) gave DFT its first guess. It also pushed the atoms around this vacancy to look for other minima, and the lowest that it reached in that way led DFT to the form that counts. Such a search can miss a still lower one. Also relaxed: the same site from its first guess, 0.13 eV higher (its largest move is Cd's 0.82 Å and its tightest new contact is Cd–Cd at 3.29 Å).", "The remaining notes are on the crystal's structure and ground state.", "At its size, the gap in r²SCAN+rVV10 is typically 20 to 40% too narrow, by our tests, and can be under half the real one."]}, "run_times": {"this_property": ["The learned potential PET-OMat, relaxations of a supercell with a vacancy (71 atoms, 1 defect position): 54 s on 16 vCPUs (AMD EPYC).", "r²SCAN+rVV10 relaxation in a fixed cell, 4 runs (2×2×2 k-mesh): from 12 min (71 atoms, 5 steps) to 21 min (72 atoms, 4 steps) on 16 vCPUs (Intel Xeon), summing to 65 min.", "r²SCAN+rVV10 single point, 10 runs: from 2.1 min (71 atoms, 2×2×2 k-mesh) to 16 min (71 atoms, 2×2×2 k-mesh, spin-polarised) on 16 vCPUs, summing to 61 min.", "r²SCAN+rVV10 single point, 2 runs (4 atoms): 9 s (144 k-points) and 11 s (324 k-points) on 4 vCPUs (Intel Xeon).", "Together these used 34 vCPU-hours.", "Its runs, timed or not, include those on the perfect crystal, but not any shared ones behind its element's energy."]}}